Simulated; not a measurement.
{"formula": "Fe6ZnInN2", "space_group": "R-3m", "property": "optical response and colour of a metal", "method": {"name": "r²SCAN", "program": "dft", "known_error": "In our tests on 21 metals, its reflectance near 633 nm missed the measured one by 4 percentage points in the median, but by 19 to 28 in copper, TiN and AuAl₂, and in an earlier test by 38 in VN."}, "notes": ["The spectrum is that of independent particles, without local fields or spin–orbit coupling. The free electrons' damping isn't calculated, but taken as 0.1 eV. The transitions between bands are smeared by 0.1 eV, and their lifetimes, which would smooth peaks and dips, are left out.", "A reflectance is a flat surface's at normal incidence, and the colour is that of its mirror reflection in daylight. They and ε are means over polarisations. The film is free-standing and has that mean ε, and the sunlight is AM1.5G. The sphere is far smaller than the wavelength, and a value for a range is a mean over photon energy. The dip is the lowest clear local minimum from 390 to 750 nm, and its place is only rough.", "These are the figures of the magnetic order that is given, and can change much with that order. The plasma energy and colour can be far off if the moments are false.", "The lowest plasmon is taken as the first energy at which ε₁ rises through zero with an ε₂ under 2, or under 5 if that zero is sharp. The strongest peak of energy loss can lie far higher. Over 8 eV ε₁ often grazes zero, so the plasmon can be many eV wide, and another zero could have counted. Its energy hasn't been tested against measurement.", "The remaining notes are on the crystal's structure and ground state.", "r²SCAN can give a metal moments that are too large, or that the real one lacks, and can choose the wrong order."], "caution": "The crystal's structure or ground state is in some doubt; see the notes after the results.", "structure": {"cell": {"a": 5.387, "c": 13.877}, "sites": [["Fe", "9d", 0.5, 0, 0.5], ["Fe", "9e", 0.5, 0, 0], ["Zn", "3a", 0, 0, 0], ["In", "3b", 0, 0, 0.5], ["N", "6c", 0, 0, 0.2502]], "relaxed_in": "r²SCAN", "starting_structure": "a calculated one, made by putting other elements into a structure from the Materials Project or the Crystallography Open Database and relaxing it with the learned potential PET-OMat"}, "values": {"unscreened_plasma_energy_of_free_electrons_eV": 2.27, "least_unscreened_plasma_energy_over_polarisations_eV": 1.86, "polarisation_of_plasmon_and_onset": "across c", "lowest_plasmon_eV": 14.96, "interband_onset_eV": null, "reflectance_percent": {"450 nm": 43, "550 nm": 45, "633 nm": 43, "650 nm": 45}, "permittivity_at_633_nm": {"ε1": 5.0, "ε2": 14}, "dip_in_reflectance": {"wavelength_nm": 400, "reflectance_percent": 42}, "interband_ε2": {"0.5 eV": 39, "0.75 eV": 43, "1 eV": 26, "1.25 eV": 19, "1.5 eV": 20, "2 eV": 13, "3 eV": 13, "5 eV": 9.6}, "colour_CIELAB": {"L*": 72, "a*": -2, "b*": 1, "C*": 2}, "sunlight_absorbed_by_an_opaque_piece_percent": 51, "daylight_through_a_10_nm_film_percent": 29, "width_of_hyperbolic_range_eV": 0.0, "absorption_of_a_small_sphere_in_water_um2_per_um3": {"400 to 700 nm": 13, "700 to 1350 nm": 6.0}, "mean_interband_ε2_from_800_to_2500_nm": 29}, "ground_state": {"method": "r²SCAN", "program": "dft", "energy_above_hull_meV_per_atom": 65, "magnetic_order": "ferrimagnetic"}, "notes_on_the_results": {"notes": ["The free electrons' plasma energy is 2.27 eV (2.4 across c and 1.9 along c). The plasmon is given for light polarised across c, where the crystal conducts best. That polarisation's ε₁ first rises through zero at 0.45 eV, but with an ε₂ of 56 that is too damped to count as a plasmon. The lowest zero that is sharp, or has little loss, is the plasmon at 14.96 eV. By axis, the lowest plasmons are: none under 8 eV (a zero at 0.45 eV is too damped) across c and 7.86 eV (a zero at 0.32 eV is too damped) along c.", "For light polarised across c, the ε₂ of the transitions between bands is already over 1 at 0.3 eV, the lowest energy that is looked at, so no onset is given. A clear window, in which it stays under 1 just above the plasmon, is looked for only where the plasmon lies under 5 eV.", "At 633 nm, depending on the polarisation, it reflects 42% across c and 44% along c, a contrast of 2 points.", "The absorption of a small sphere of it in water has no strong, clear peak between 0.5 and 5 eV, but rises to 54 μm² per μm³ by 5 eV. The sphere's plasmon needs ε₁ near −3.5 and a small ε₂.", "From 0.78 eV to 1.12 eV, ε₁ is negative for one polarisation and positive for another, and that is the widest of several such stretches. But to count as hyperbolic it has to be larger in size than ε₂ in both, and no such range is 0.05 eV wide. Within that stretch it comes nearest at 1.00 eV, where ε is −4.9 + 28i across c and 6.8 + 24i along c.", "The remaining notes are on the crystal's structure and ground state.", "The crystal's relaxation began in space group Fm-3m with 10 atoms in the primitive cell, and didn't keep that symmetry.", "Against the structure on which the magnetic orders were first compared, the lowest one's relaxation strains the crystal by up to 4.1%."]}, "run_times": {"this_property": ["r²SCAN single point with independent-particle optics (10 atoms, 9×9×9 k-mesh, 135 bands, k·p interpolation between the k-points, spin-polarised): 78 s on 16 vCPUs (AMD EPYC)."]}}